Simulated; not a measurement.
{"formula": "TaNbRhAu", "space_group": "P4mm", "property": "Bader charges", "method": {"name": "r²SCAN, with Bader's analysis of the density", "program": "our DFT code", "known_error": "In our tests on over 100 crystals, our DFT code's and VASP's mean charges of an element differed by 0.01 e in the median, and by about 0.3 e at most, in perchlorates, where our DFT code's match a calculation with all the electrons."}, "notes": ["A Bader charge is not an oxidation state: in a salt it's usually smaller, and in an alloy it also counts how the atoms share the space.", "Our own script averages the atoms' charges, and gives any maximum of the density on a bond between two like atoms of a non-metal or metalloid to those atoms.", "Electrons between the atoms, as in an electride, count as an atom's unless the density has a maximum there.", "The values leave out spin–orbit coupling."], "structure": {"cell": {"a": 3.293, "c": 6.21}, "sites": [["Ta", "1a", 0, 0, 0], ["Nb", "1b", 0.5, 0.5, 0.2874], ["Rh", "1b", 0.5, 0.5, 0.7981], ["Au", "1a", 0, 0, 0.5301]], "relaxed_in": "r²SCAN", "starting_structure": "a calculated one from the Alexandria database"}, "values": {"mean_charges_e": {"Ta": 0.95, "Nb": 0.82, "Rh": -0.85, "Au": -0.93}, "mean_basin_volumes_Å3": {"Ta": 15.0, "Nb": 15.3, "Rh": 17.3, "Au": 19.8}}, "ground_state": {"method": "r²SCAN", "program": "our DFT code", "energy_above_hull_meV_per_atom": 51, "magnetic_order": "none"}, "run_times": {"this_property": ["Our DFT code, r²SCAN single point with Bader charges (4 atoms, 3,150 k-points): 27 s on 4 vCPUs (AMD EPYC)."]}}